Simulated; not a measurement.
{"formula": "ScSn2", "space_group": "I4_1/amd", "property": "phonon spectrum", "method": {"name": "harmonic phonons by finite displacements in r²SCAN", "program": "The DFT code for the forces and phonopy 4.13 for the interpolation, with our own scripts for the force constants and sums", "known_error": "In our tests on crystals that r²SCAN makes metals without moments, the entropy at 298 K was typically 2% from the measured one and at worst 13% too low (13 crystals), the highest optical frequency at Γ, without any longitudinal shift, typically 4% and at worst 14% (14), and the zone's boundary wasn't tested."}, "notes": ["The force constants are from frozen waves at 10 distinct wavevectors, on a superlattice that is at least 11 Å across. The softest waves were calculated again with more k-points.", "The electrons are smeared by 0.15 eV, which weakens any anomaly that comes from the Fermi surface.", "The sums over the modes are given whether or not the crystal survives to each temperature, and leave out anharmonicity, thermal expansion and the electrons' part.", "The k-points can move a metal's low modes far: in our tests a denser mesh raised one by half in one metal, and made a large imaginary one real in another.", "An instability that the Fermi surface causes between the calculated wavevectors could be missed, as could a weak one to a uniform strain.", "The Debye temperature is that of a Debye spectrum with the same mean frequency, and can lie far from the usual one, which rests on the sound waves.", "The dispersion's lines are in the reciprocal axes of the conventional cell, and run from Γ up to the wave that doubles the primitive cell.", "Wavevectors q are in the reciprocal axes of the conventional cell.", "The values leave out spin–orbit coupling."], "values": {"has_imaginary_modes": false, "highest_frequency_cm-1": 222, "optical_frequencies_at_gamma_cm-1": [41, 41, 49, 49, 59, 59, 70, 71, 73, 73, 73, 73, 94, 117, 117, 130, 134, 144, 144, 145, 145, 164, 164, 181, 186, 193, 193, 201, 201, 206, 206, 222, 222], "frequencies_at_zone_boundary_cm-1": {"q = (0, 0, 1)": [25, 25, 25, 25, 40, 40, 56, 56, 57, 57, 72, 72, 73, 73, 90, 90, 118, 118, 132, 132, 143, 143, 144, 144, 163, 163, 184, 184, 193, 193, 201, 201, 205, 205, 222, 222], "q = (1/2, 1/2, 0)": [46, 46, 46, 46, 66, 66, 68, 68, 77, 77, 78, 78, 82, 82, 87, 87, 117, 117, 120, 120, 141, 141, 142, 142, 171, 171, 175, 175, 194, 194, 198, 198, 203, 203, 207, 207], "q = (1/2, 0, 1/2)": [57, 69, 70, 77, 78, 84, 87, 97, 103, 103, 114, 114, 115, 116, 116, 119, 124, 128, 129, 130, 138, 146, 147, 155, 167, 168, 170, 171, 172, 179, 179, 185, 185, 187, 195, 195]}, "dispersion_cm-1": {"(ζ, 0, 0)": {"ζ = 0": [0, 0, 0, 41, 41, 49, 49, 59, 59, 70, 71, 73, 73, 73, 73, 94, 117, 117, 130, 134, 144, 144, 145, 145, 164, 164, 181, 186, 193, 193, 201, 201, 206, 206, 222, 222], "ζ = 1/2": [57, 69, 70, 76, 79, 83, 87, 97, 103, 103, 114, 114, 115, 116, 116, 119, 124, 128, 129, 130, 138, 146, 146, 155, 167, 167, 171, 171, 172, 179, 179, 185, 185, 187, 195, 196], "ζ = 1": [25, 25, 25, 25, 40, 40, 56, 56, 57, 57, 72, 72, 73, 73, 90, 90, 118, 118, 132, 132, 143, 143, 144, 144, 163, 163, 184, 184, 193, 193, 201, 201, 205, 205, 222, 222]}, "(ζ, ζ, 0)": {"ζ = 0": [0, 0, 0, 41, 41, 49, 49, 59, 59, 70, 71, 73, 73, 73, 73, 94, 117, 117, 130, 134, 144, 144, 145, 145, 164, 164, 181, 186, 193, 193, 201, 201, 206, 206, 222, 222], "ζ = 1/4": [46, 48, 55, 61, 66, 67, 70, 78, 79, 85, 93, 94, 101, 108, 120, 120, 121, 123, 124, 128, 137, 139, 142, 143, 167, 167, 170, 171, 179, 182, 184, 190, 203, 204, 208, 210], "ζ = 1/2": [46, 46, 46, 46, 66, 66, 68, 68, 77, 77, 78, 78, 82, 82, 87, 87, 117, 117, 120, 120, 141, 141, 142, 142, 171, 171, 175, 175, 194, 194, 198, 198, 203, 203, 207, 207]}, "(0, 0, ζ)": {"ζ = 0": [0, 0, 0, 41, 41, 49, 49, 59, 59, 70, 71, 73, 73, 73, 73, 94, 117, 117, 130, 134, 144, 144, 145, 145, 164, 164, 181, 186, 193, 193, 201, 201, 206, 206, 222, 222], "ζ = 1/2": [13, 13, 20, 35, 35, 52, 52, 58, 58, 58, 71, 72, 73, 73, 83, 93, 117, 117, 131, 133, 144, 144, 145, 145, 163, 163, 182, 185, 193, 193, 201, 201, 206, 206, 222, 222], "ζ = 1": [25, 25, 25, 25, 40, 40, 56, 56, 57, 57, 72, 72, 73, 73, 90, 90, 118, 118, 132, 132, 143, 143, 144, 144, 163, 163, 184, 184, 193, 193, 201, 201, 205, 205, 222, 222]}}, "density_of_states": {"bin_width_cm-1": 20, "percent_of_modes": [0, 1, 6, 17, 14, 7, 14, 8, 12, 13, 8, 0]}, "mean_frequency_cm-1": 127, "mean_frequency_by_element_cm-1": {"Sc": 171, "Sn": 105}, "debye_temperature_of_the_mean_frequency_K": 244, "widest_gap_cm-1": 8, "branch_groups": [{"branches": 24, "range_cm-1": [0, 155], "kinetic_energy_percent": {"Sn": 91}}, {"branches": 12, "range_cm-1": [163, 222], "kinetic_energy_percent": {"Sc": 82, "Sn": 18}}], "zero_point_energy_meV_per_atom": 23.7, "vibrational_free_energy_meV_per_atom": {"50 K": 23, "100 K": 17, "200 K": -7, "298 K": -43, "600 K": -197, "1000 K": -461}, "vibrational_entropy_J_per_K_mol_atoms": {"50 K": 5.4, "100 K": 15.6, "200 K": 30.3, "298 K": 39.7, "600 K": 56.8, "1000 K": 69.5}, "isochoric_heat_capacity_J_per_K_mol_atoms": {"50 K": 10.3, "100 K": 18.7, "200 K": 23.1, "298 K": 24.1, "600 K": 24.7, "1000 K": 24.9}, "isochoric_specific_heat_at_298_K_J_per_g_K": 0.256, "mean_on_site_force_constant_N_per_m": {"Sc": 81, "Sn": 88}, "rms_displacement_along_one_axis_at_298_K_Å": {"Sc": 0.092, "Sn": 0.095}, "rms_displacement_along_one_axis_at_0_K_Å": {"Sc": 0.049, "Sn": 0.04}, "rms_displacement_by_axis_at_298_K_Å": {"Sc": {"c": 0.092, "perpendicular to c": 0.092}, "Sn": {"c": 0.104, "perpendicular to c": 0.09}}}, "structure": {"origin_choice": 2, "cell": {"a": 4.241, "c": 31.395}, "sites": [["Sc", "8e", 0, 0.25, 0.0491], ["Sn", "4a", 0, 0.75, 0.125], ["Sn", "4b", 0, 0.25, 0.375], ["Sn", "8e", 0, 0.25, 0.2174]], "relaxed_in": "r²SCAN", "starting_structure": "a measured one from the Crystallography Open Database"}, "ground_state": {"method": "r²SCAN", "program": "dft", "energy_above_hull_meV_per_atom": 0, "magnetic_order": "none"}, "notes_on_the_results": {"notes": ["The zone's boundary is listed only where a wave doubles the cell. The softest mode there has 86% of its kinetic energy on Sn and 14% on Sc, and moves the atoms mostly perpendicular to c. Sn moves furthest."]}, "run_times": {"this_property": ["r²SCAN single point, 67 runs: from 12 s (12 atoms, 576 k-points) to 6.0 min (48 atoms, 144 k-points) on 16 vCPUs, summing to 4.0 h.", "phonopy, phonon spectrum and thermal properties from given force constants (12 atoms): 2 s on 4 vCPUs (AMD EPYC).", "phonopy, phonon density of states from given force constants (12 atoms): 2 s on 4 vCPUs (AMD EPYC).", "phonopy, phonon dispersion from given force constants (12 atoms): 2 s on 4 vCPUs (AMD EPYC).", "Together these used 64 vCPU-hours."]}}